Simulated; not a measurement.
{"formula": "Li4TaNb3O12", "space_group": "R3", "property": "thermal expansion", "method": {"name": "the quasi-harmonic approximation to first order (Grüneisen's relation), by finite displacements in r²SCAN", "program": "The DFT code for the forces and stresses, with our own scripts for the phonons and their sums", "known_error": "In our test of r²SCAN on 31 insulators without moments, mostly simple and all bonded in three dimensions, the mean coefficient near 300 K was typically 9% from the measured one, and nine in ten were within 20%, while the seven whose axes were compared, all uniaxial, were typically 1 × 10⁻⁶/K off along an axis and 4 at worst, which a crystal that expands more may exceed."}, "notes": ["The phonons are frozen waves at one special wavevector, in a supercell of 40 atoms, with the crystal pulled and pushed by up to 0.8%.", "The modes and the stiffness are kept as at 0 K, so above 300 K a real crystal's coefficient usually rises further than these do.", "The full quasi-harmonic approximation, which lets the crystal soften as it swells, tends to overshoot in insulators. Here the full approximation takes each frequency as a straight line in the strain. In our test on seven cubic crystals, a fifth to a third of its rise over the first-order value came from that simplification.", "The listed modes are at the volume of 0 K, and their Grüneisen parameters are for pressure from all sides. A single mode's is less sure than a group's, above all at a low frequency.", "Left out are defects, melting and other changes of phase, and any anharmonicity beyond the modes' shift with strain.", "A mean coefficient is over the directions, and at one temperature unless a range is named. The bulk moduli are Reuss's bound. Those at 0 and 300 K are the static lattice's at those temperatures' volumes, so they have only the softening that comes from swelling. The modes are grouped by frequency, and their Grüneisen parameters are weighted by heat capacity. Those, the thermal pressures and any compliances are at the volume of 0 K with zero-point motion, and the mean coefficient is the thermal pressure over three times the modulus there.", "Wavevectors q are in the reciprocal axes of the conventional cell.", "The values leave out spin–orbit coupling.", "The remaining notes are on the crystal's structure and ground state.", "In a wide-gap oxide of Ti, V, Nb, Ta, Mo or W, the gap in r²SCAN is typically 0 to 15% below the measured edge of absorption, by our tests."], "caution": "Some of these results are doubtful; see the notes after them.", "values": {"mean_linear_expansion_at_300_K_1e-6_per_K": 12.2, "expansion_by_axis_at_300_K_1e-6_per_K": {"a": 16.0, "b": 16.0, "c": 4.6}, "thermal_pressure_by_axis_at_300_K_MPa_per_K": {"a": 4.5, "b": 4.5, "c": 3.3}, "compliances_at_0_K_per_TPa": {"S11 + S12": 4.47, "S13": -1.25, "S33": 4.8}, "mean_linear_expansion_by_temperature_1e-6_per_K": {"100 K": null, "200 K": 9.7, "300 K": 12.2, "400 K": 13.3, "500 K": 13.9, "700 K": 14.5, "1000 K": 14.8, "1300 K": null}, "mean_linear_expansion_from_300_to_1000_K_1e-6_per_K": 14.2, "fully_quasi_harmonic_expansion_at_300_K_1e-6_per_K": 13.0, "mean_gruneisen_parameter_at_300_K": 1.41, "mean_frequency_by_third_of_the_modes_cm-1": {"lowest": 185, "middle": 332, "highest": 594}, "gruneisen_parameter_by_third_of_the_modes": {"lowest": 1.2, "middle": 2.1, "highest": 0.8}, "part_of_mean_expansion_by_third_of_the_modes_1e-6_per_K": {"lowest": 4.1, "middle": 6.4, "highest": 1.6}, "thermal_pressure_at_300_K_MPa_per_K": 4.2, "zero_point_swelling_percent_of_volume": 1.07, "volume_at_300_K_Å3_per_atom": 10.73, "density_at_300_K_g_per_cm3": 5.25, "static_bulk_modulus_GPa": 120, "bulk_modulus_at_0_K_GPa": 114, "bulk_modulus_at_300_K_GPa": 111, "heat_capacity_at_constant_pressure_at_300_K_J_per_K_mol_atoms": 19.3, "specific_heat_at_300_K_J_per_g_K": 0.568, "calculated_wavevectors": [{"at": "q = (1/2, 0, 1/2)", "modes_as_cm-1_and_gruneisen_parameter": [[100, 1.0], [106, 0.5], [109, 0.4], [122, 0.5], [129, 0.7], [137, 0.2], [156, 1.1], [165, 1.2], [179, 0.65], [183, 0.74], [190, 0.46], [192, 1.14], [218, 1.55], [221, 1.51], [238, 1.18], [242, 1.58], [249, 2.42], [250, 2.31], [252, 2.49], [258, 1.95], [272, 1.31], [277, 1.32], [280, 1.3], [282, 1.2], [308, 3.0], [310, 2.43], [312, 2.78], [313, 2.5], [329, 2.63], [334, 2.57], [335, 2.44], [336, 2.14], [355, 2.1], [358, 2.39], [362, 2.43], [363, 2.73], [371, 1.6], [374, 1.57], [382, 1.85], [384, 1.76], [400, 1.12], [403, 1.3], [405, 1.28], [411, 1.14], [442, 0.89], [448, 0.88], [463, 1.05], [472, 1.08], [577, 0.74], [588, 0.72], [597, 0.44], [606, 0.47], [622, 0.32], [630, 0.33], [675, 0.46], [677, 0.52], [854, 0.44], [861, 0.44], [864, 0.42], [878, 0.42]]}]}, "structure": {"cell": {"a": 5.137, "c": 27.725}, "sites": [["Li", "3a", 0, 0, 0], ["Li", "3a", 0, 0, 0.248], ["Li", "3a", 0, 0, 0.4984], ["Li", "3a", 0, 0, 0.7486], ["Ta", "3a", 0, 0, 0.3573], ["Nb", "3a", 0, 0, 0.1076], ["Nb", "3a", 0, 0, 0.6077], ["Nb", "3a", 0, 0, 0.8577], ["O", "9b", 0.0099, 0.3783, 0.4732], ["O", "9b", 0.0105, 0.6318, 0.723], ["O", "9b", 0.0101, 0.6316, 0.2232], ["O", "9b", 0.0108, 0.3799, 0.9732]], "relaxed_in": "r²SCAN", "starting_structure": "an ordered model of a disordered alloy, made by putting other elements into a structure from the Materials Project or the Crystallography Open Database and relaxing it with the learned potential PET-OMat"}, "ground_state": {"method": "r²SCAN", "program": "dft", "energy_above_hull_meV_per_atom": 1, "magnetic_order": "none"}, "notes_on_the_results": {"notes": ["As a check, another set that samples the zone more coarsely (one special wavevector, in a supercell of 40 atoms) gives a mean coefficient of 13.8 × 10⁻⁶/K and a mean Grüneisen parameter of 1.59. Along an axis the two sets' coefficients differ by up to 2.3 × 10⁻⁶/K. Both sets were chosen by the learned potentials PET-OMAD and PET-MAD, which give 13.1 and 14.5 × 10⁻⁶/K for the mean coefficient, on structures that the potentials relaxed and DFT didn't.", "By 1300 K its length along an axis has changed by over 1.7%, beyond which this first-order theory isn't trusted. At face value, and if the crystal stays solid, its mean coefficient is 15.0 × 10⁻⁶/K at 1300 K, which isn't counted as a result.", "At 100 K these wavevectors give a mean coefficient of 4.0 × 10⁻⁶/K, which may be far off and isn't counted as a result, since they stand poorly for the lowest modes.", "In the coarser set of wavevectors, the Grüneisen parameters of the groups of modes differ by up to 0.31, and their mean frequencies by up to 6%.", "No mode at these wavevectors has a negative Grüneisen parameter.", "In DFT the crystal has no imaginary mode at the wavevectors that were calculated for these numbers, near the volume that zero-point motion gives it. It is stable throughout the zone in the learned potentials PET-OMAD, PET-MAD and PET-OMat, on structures that the potentials relaxed and DFT didn't.", "A separate calculation of its harmonic spectrum, by frozen waves, found no imaginary mode at its own wavevectors."]}, "run_times": {"this_property": ["The learned potential PET-OMAD, relaxation, and quasi-harmonic phonons in supercells (20-atom unit cell): 4.0 min on 4 vCPUs (AMD EPYC).", "The learned potential PET-MAD, relaxation, and quasi-harmonic phonons in supercells (20-atom unit cell): 4.9 min on 4 vCPUs (AMD EPYC).", "The learned potential PET-OMat, relaxation, and quasi-harmonic phonons in supercells (20-atom unit cell): 2.9 min on 4 vCPUs (Intel Xeon).", "r²SCAN single point, 48 runs (20 atoms, 108 k-points): 13 to 26 s each on 4 vCPUs (AMD EPYC), summing to 13 min.", "r²SCAN single point, 320 runs (40 atoms): from 10 s to 29 s (both of those: 24 k-points) on 16 vCPUs (AMD EPYC), summing to 84 min.", "Together these used 24 vCPU-hours."]}}